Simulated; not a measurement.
{"title": "Ligand's swap with surface hydrogen, on Ge(100)-(2×1), with one H on each dimer atom: MgCp₂ swaps Cp for the hydrogen of Ge–H", "sort": "ligand's swap with surface hydrogen", "process": "Steps of this sort occur in area-selective deposition. These molecules and this surface are one of many combinations that were calculated for comparison, and need not be a working process.", "equation": "Ge–H* + MgCp₂ → Ge–C₅H₅* + MgH(C₅H₅)", "notation": "A star marks what is bound to the surface. Cp is cyclopentadienyl.", "surface": "Ge(100)-(2×1), with one H on each dimer atom", "molecules": ["MgCp₂, bis(cyclopentadienyl)magnesium"], "series": [{"series": "on several surfaces: MgCp₂ swaps Cp for the hydrogen of X–H", "what_changes": "the surface", "here": "Ge(100)-(2×1), with one H on each dimer atom"}], "method": {"slab": "The slab was cut from the bulk crystal, with 7 atomic layers and an H-capped back. The lowest 2 layers and their H are held. The cell has r²SCAN+rVV10's own lattice constants. For this record DFT relaxed all but the 32 held atoms of the slab's 80 (Ge₅₆H₂₄), in a periodic cell of 11.31 by 11.31 Å at 90° (1.28 nm²) that is 30 Å high.", "dft": "Plane-wave PAW DFT in our DFT code, with a cutoff of 510 eV (around which the plane waves fade out), a 2×2 mesh of k-points shifted from Γ by 0.5 and 0.5 of a step, Gaussian smearing of 0.01 eV and a dipole correction. Each gas is one molecule in a box, at the same cutoff. Structures were converged on r²SCAN+rVV10's own forces, to 0.03 eV/Å unless a doubt says otherwise, by our optimiser, in which a learned potential only chooses the next point. Each energy is then a single point with a search for lower electronic states, magnetic ones included. The values in HSE06-D3(BJ), rev-vdW-DF2, RPBE and ωB97M-V are such single points on r²SCAN+rVV10's structures, and not those methods' own minima or saddles. RPBE has no dispersion term, so can put a state that dispersion binds, as it does a large adsorbed molecule, far too high.", "search": "Paths were searched with the potential PET-MAD (PET-MAD-S 1.6, learned from r²SCAN without spin), with D3(BJ) added. From 2 choices of reacting atoms it relaxed 274 poses with the bonds half made, tried to climb from 36 of them to saddles, and drove the bonds from 20 other starts, and found 21 paths, repeats included. A second learned potential made 179 further searches for saddles and relaxed 200 poses of the adsorbed gas. The path that is given began as the second potential's proposal. 2 of the lowest paths were then tried in DFT. The record gives one that runs downhill from the gas if there is one, and otherwise the lowest, preferring those without side reactions. A lower path, or another reaction altogether, may exist. Any barrier between the gas and the path's start wasn't searched for in DFT.", "warnings": "The optimiser's points go through the program's interface for dynamics, which can warn of a trajectory's energy whenever the search jumps to an unrelated structure. A real change of electronic state at a given structure shows against its single point, and is then listed as a doubt."}, "known_errors": ["This sort of step hasn't been checked against measurements. Where 17 of our saddles' energies from the gas were set against experiments, mostly for small molecules on silicon and metals, r²SCAN+rVV10 was off by 0.38 eV on average (70% of their mean size), and too low in 16. On the same structures the error was 0.30 eV (55%) in rev-vdW-DF2, 0.28 eV (51%) in RPBE.", "In 97 random steps of this kind, searched with one potential, a second search with twice the tries found a path more than 0.1 eV lower, or one with no barrier, in 16, where barriers averaged 0.9 eV. Three slower ones hadn't ended, and neither search can find a mechanism that wasn't among its routes.", "On our structures, mostly of non-metals, VASP's single points repeated 133 of r²SCAN+rVV10's barriers to 0.008 eV on average (1% of their mean size), and 159 reaction energies to 0.012 eV (1%). A finer k-mesh moved such values by under 0.01 eV on average (under 1%), and by 0.17 eV at most.", "Energies are electronic ones, extrapolated to no smearing, with no zero-point, thermal or entropy terms and no spin–orbit coupling. They hold for this slab and coverage, and the slab's size wasn't varied for this case."], "reacting_bonds": {"site_and_mechanism": "at a GeH bonded to three Ge", "bonds_to_form": ["Ge50–C82", "Mg81–H74"], "bonds_to_break": ["Ge50–H74"], "bonds_free_to_break_or_stay": ["Mg81–C82"]}, "outcome": "No saddle was found. The path rose to a shallow minimum 1.27 eV above its start. So as far as it was followed, the step needs only the rise to the products apart. The rest of the way to the gas wasn't calculated.", "values": [{"quantity": "rise with no saddle", "definition": "The energy of the products apart less that of the adsorbed complex. r²SCAN+rVV10 found no saddle on the way. The other methods didn't test for one.", "eV": {"r²SCAN+rVV10": 1.85, "HSE06-D3(BJ)": 1.82, "rev-vdW-DF2": 1.54, "RPBE": 1.1, "ωB97M-V": 1.82}, "agreement": "The slab's 4 methods with dispersion span 0.31 eV, or 17% of r²SCAN+rVV10's value."}, {"quantity": "largest rise", "definition": "Each method's own largest rise from one state to a later one, between the reactants and the products, among the states that it calculated. In r²SCAN+rVV10 it's from the adsorbed complex to the products apart.", "eV": {"r²SCAN+rVV10": 1.85, "HSE06-D3(BJ)": 1.82, "rev-vdW-DF2": 1.54, "RPBE": 1.71, "ωB97M-V": 1.82}, "agreement": "The slab's 4 methods with dispersion span 0.31 eV, or 17% of r²SCAN+rVV10's value."}, {"quantity": "adsorption energy", "definition": "The energy of the adsorbed complex less that of the reactants apart. It's negative where the gas binds, before it reacts. Only places near the reacting sites were searched.", "eV": {"r²SCAN+rVV10": -0.51, "HSE06-D3(BJ)": -0.66, "rev-vdW-DF2": -0.46, "RPBE": 0.36, "ωB97M-V": -0.62}, "agreement": "The slab's 4 methods with dispersion agree on the sign, and span 0.20 eV, or 39% of r²SCAN+rVV10's value. RPBE, without dispersion, has the opposite sign to r²SCAN+rVV10."}, {"quantity": "reaction energy", "definition": "The energy of the products apart less that of the reactants apart. It's negative where the step releases energy. The surface after was relaxed from this path's end, and may not be in its lowest form.", "eV": {"r²SCAN+rVV10": 1.34, "HSE06-D3(BJ)": 1.17, "rev-vdW-DF2": 1.08, "RPBE": 1.47, "ωB97M-V": 1.21}, "agreement": "The slab's 4 methods with dispersion agree on the sign, and span 0.26 eV, or 19% of r²SCAN+rVV10's value. RPBE, without dispersion, has the same sign as r²SCAN+rVV10."}, {"quantity": "reaction energy to the lowest product found", "definition": "The same equation's energy, to the lowest product of a separate search over sites and conformers, which a learned potential proposed and DFT relaxed. No path to that product was calculated. This case's series take this value. Its route or site, before it relaxed: at a GeH bonded to three Ge. In it Ge50 is bonded to C92, Ge47, Ge42 and Ge53; C92 is bonded to H97, C96, C93 and Ge50. It's the lower of the two in r²SCAN+rVV10, but in RPBE the product of the plain reaction energy lies lower.", "eV": {"r²SCAN+rVV10": 1.27, "HSE06-D3(BJ)": 1.09, "rev-vdW-DF2": 1.04, "RPBE": 1.54, "ωB97M-V": 1.11}, "agreement": "The slab's 4 methods with dispersion agree on the sign, and span 0.23 eV, or 18% of r²SCAN+rVV10's value. RPBE, without dispersion, has the same sign as r²SCAN+rVV10."}, {"quantity": "reaction energy before anything leaves", "definition": "The energy of the path's end less that of the reactants apart.", "eV": {"r²SCAN+rVV10": 0.79, "HSE06-D3(BJ)": 0.57, "rev-vdW-DF2": 0.66, "RPBE": 1.71, "ωB97M-V": 0.68}, "agreement": "The slab's 4 methods with dispersion agree on the sign, and span 0.22 eV, or 28% of r²SCAN+rVV10's value. RPBE, without dispersion, has the same sign as r²SCAN+rVV10."}, {"quantity": "desorption energy of what leaves", "definition": "The energy of the products apart less that of the path's end. It includes the surface's relaxation afterwards, and no barrier to it was searched for.", "eV": {"r²SCAN+rVV10": 0.55, "HSE06-D3(BJ)": 0.59, "rev-vdW-DF2": 0.42, "RPBE": -0.25, "ωB97M-V": 0.52}, "agreement": "The slab's 4 methods with dispersion agree on the sign, and span 0.17 eV, or 31% of r²SCAN+rVV10's value. RPBE, without dispersion, has the opposite sign to r²SCAN+rVV10."}], "states": {"about": "All of these are r²SCAN+rVV10's, unless a key names another method. An atom's number is its place in the cell, and a bonded neighbour is any atom within about 1.3 times the sum of the covalent radii, which at a saddle can be a mere contact. Energies count from the surface before the step, with any arriving gas far away. Stiff vibrations are the harmonic ones above 1300 cm⁻¹, of the atoms around the reacting bonds alone. Bader's charges are left out where their basins were doubtful, and on a slab with covalent bonds between like atoms, where their signs can mislead. Löwdin's are on another scale, and are too positive by the electrons that their orbitals miss, as their mean shows. A slab's gap and edges are those of the whole thin slab at its k-points, surface states and underside included, so they aren't the material's own. Those points omit Γ, so they can overstate even the slab's gap, and serve only to compare states. Where a molecule has no bound empty level, its LUMO is a state of its box. The dipole is the whole cell's, and is positive where its positive end is on top.", "in_order": [{"state": "the surface before the step", "is": "a minimum", "lengths_Å": {"Ge50–H74": 1.54}, "stiff_vibrations_per_cm": [2048, 2056], "bonded_neighbours_Å": {"Ge50": "H74 1.54, Ge42 2.45, Ge47 2.45, Ge53 2.50", "H74": "Ge50 1.54"}, "loewdin_charges_e": {"Ge50": 0.1, "H74": -0.02, "mean of all atoms": 0.03}, "gap_eV": {"r²SCAN+rVV10": 1.39, "HSE06-D3(BJ)": 1.79}, "band_edges_from_the_vacuum_eV": {"r²SCAN+rVV10": {"highest_filled": -4.93, "lowest_empty": -3.54}, "HSE06-D3(BJ)": {"highest_filled": -5.11, "lowest_empty": -3.32}}, "dipole_e_Å": -0.01}, {"state": "the arriving gas", "is": "a molecule of MgC₁₀H₁₀", "lengths_Å": {"Mg81–C82": 2.32}, "stiff_vibrations_per_cm": [1391, 1402, 3202, 3213, 3226], "bonded_neighbours_Å": {"Mg81": "10 C at 2.32 to 2.32", "C82": "H87 1.08, C86 1.42, C83 1.42, Mg81 2.32"}, "loewdin_charges_e": {"Mg81": 1.8, "C82": -0.3, "mean of all atoms": 0.04}, "homo_lumo_gap_eV": {"r²SCAN+rVV10": 5.27, "HSE06-D3(BJ)": 5.42}}, {"state": "the adsorbed complex", "is": "a minimum off the path, the lowest that was found with the gas whole, which may lie at another site", "energy_eV": -0.51, "lengths_Å": {"Mg81–C82": 2.33, "Mg81–H75": 3.23, "Mg81–H74": 3.23}, "stiff_vibrations_per_cm": [1392, 1402, 2049, 2060, 3201, 3212, 3226], "bonded_neighbours_Å": {"H74": "Ge50 1.54", "H75": "Ge51 1.54", "Mg81": "10 C at 2.32 to 2.33", "C82": "H87 1.08, C86 1.42, C83 1.42, Mg81 2.33"}, "loewdin_charges_e": {"H74": -0.04, "H75": -0.04, "Mg81": 1.79, "C82": -0.29, "mean of all atoms": 0.03}, "gap_eV": {"r²SCAN+rVV10": 1.38, "HSE06-D3(BJ)": 1.78}, "dipole_e_Å": 0.09}, {"state": "the path's start", "is": "a minimum", "energy_eV": -0.48, "lengths_Å": {"Ge50–C82": 4.12, "Mg81–H74": 3.27, "Ge50–H74": 1.54, "Mg81–C82": 2.32}}, {"state": "the path's end", "is": "a minimum", "energy_eV": 0.79, "lengths_Å": {"Ge50–C82": 2.07, "Mg81–H74": 1.76, "Ge50–H74": 2.37, "Mg81–C82": 3.4}, "stiff_vibrations_per_cm": [1305, 1374, 1416, 2046, 3051, 3200, 3210], "bonded_neighbours_Å": {"Ge50": "C82 2.07, Ge42 2.45, Ge47 2.50, Ge53 2.50", "H74": "Mg81 1.76", "Mg81": "H74 1.76, C95 2.35, C96 2.36, C94 2.36, C93 2.36, C92 2.36, C85 2.52, C84 2.60", "C82": "H87 1.09, C83 1.47, C86 1.47, Ge50 2.07"}, "loewdin_charges_e": {"Ge50": 0.29, "H74": -0.49, "Mg81": 1.6, "C82": -0.28, "mean of all atoms": 0.03}, "gap_eV": {"r²SCAN+rVV10": 1.44, "HSE06-D3(BJ)": 1.83}, "dipole_e_Å": 0.19, "other_bonds_since_the_reactants": "Mg81–C83 and Mg81–C86 parted"}, {"state": "the surface after the step", "is": "a minimum", "lengths_Å": {"Ge50–C82": 2.04}, "stiff_vibrations_per_cm": [1311, 1369, 2076, 3086, 3222, 3225], "bonded_neighbours_Å": {"Ge50": "C82 2.04, Ge42 2.47, Ge47 2.47, Ge53 2.50", "C82": "H87 1.09, C83 1.47, C86 1.47, Ge50 2.04"}, "loewdin_charges_e": {"Ge50": 0.29, "C82": -0.26, "mean of all atoms": 0.03}, "gap_eV": {"r²SCAN+rVV10": 1.41, "HSE06-D3(BJ)": 1.8}, "band_edges_from_the_vacuum_eV": {"r²SCAN+rVV10": {"highest_filled": -4.88, "lowest_empty": -3.47}, "HSE06-D3(BJ)": {"highest_filled": -5.08, "lowest_empty": -3.27}}, "dipole_e_Å": 0.02}, {"state": "the leaving gas", "is": "a molecule of MgC₅H₆", "lengths_Å": {"Mg81–H74": 1.7}, "stiff_vibrations_per_cm": [1625], "bonded_neighbours_Å": {"H74": "Mg81 1.70", "Mg81": "H74 1.70, C96 2.31, C92 2.31, C95 2.31, C94 2.31, C93 2.31"}, "loewdin_charges_e": {"H74": -0.53, "Mg81": 1.48, "mean of all atoms": 0.04}, "homo_lumo_gap_eV": {"r²SCAN+rVV10": 5.91, "HSE06-D3(BJ)": 6.09}}]}, "structures": {"about": "Positions in Å of the reacting groups and the atoms that hold them, with the vacuum along +z. The slab is periodic in its plane, so two bonded atoms may be printed a cell apart. The minima and saddles are r²SCAN+rVV10's.", "the path's start": "Ge42 7.16 6.99 14.02; Ge47 9.98 9.82 14.00; Ge50 9.03 7.96 15.26; Ge53 10.80 6.19 15.26; H74 8.68 8.34 16.71; Mg81 6.90 7.22 19.21; C82 5.70 8.44 17.64; C83 6.38 9.37 18.48; C84 5.86 9.23 19.79; C85 4.86 8.22 19.76; C86 4.77 7.73 18.43; H87 5.86 8.31 16.58; H88 7.15 10.06 18.17; H89 6.16 9.79 20.65; H90 4.27 7.88 20.60; H91 4.09 6.96 18.08; C92 8.48 5.65 18.53; C93 9.14 6.61 19.35; C94 8.58 6.53 20.65; C95 7.58 5.52 20.64; C96 7.52 4.98 19.33; H97 8.68 5.46 17.49; H98 9.93 7.27 19.03; H99 8.88 7.12 21.50; H100 6.99 5.21 21.49; H101 6.86 4.19 19.00", "the path's end": "Ge42 7.13 6.98 14.02; Ge47 9.95 9.76 14.00; Ge50 8.98 7.89 15.34; Ge53 10.81 6.19 15.30; H74 8.45 6.07 16.75; Mg81 7.86 5.85 18.39; C82 8.43 8.92 17.04; C83 9.29 8.65 18.20; C84 8.52 8.23 19.24; C85 7.12 8.22 18.81; C86 7.07 8.63 17.51; H87 8.54 9.93 16.63; H88 10.37 8.79 18.21; H89 8.87 7.97 20.23; H90 6.28 7.99 19.44; H91 6.17 8.76 16.91; C92 8.30 3.77 19.42; C93 8.53 4.78 20.39; C94 7.29 5.43 20.64; C95 6.31 4.82 19.82; C96 6.93 3.79 19.07; H97 9.05 3.10 19.03; H98 9.47 5.00 20.87; H99 7.13 6.23 21.35; H100 5.26 5.08 19.80; H101 6.44 3.14 18.37"}, "run_times": ["search for the step's paths with the learned potential PET-MAD and D3(BJ) (101 atoms): 5,319 s on 16 vCPUs (AMD EPYC).", "first guesses at the step's saddles with the learned potential PET-MAD and D3(BJ) (101 atoms): 308 s on 16 vCPUs (AMD EPYC).", "searches for saddles and their ends with a learned potential, and not DFT, 3 runs (101 atoms): 31 to 154 s each on one shared H100.", "turning groups about their bonds, with no energies: 2 s on 4 vCPUs (Intel Xeon).", "relaxations with a learned potential, and not DFT, 2 runs (89 to 101 atoms): 30 to 39 s each on one shared H100.", "checks of the proposed structures with the learned potential PET-MAD and D3(BJ), 2 runs (101 atoms): 52 to 133 s each on 8 vCPUs (AMD EPYC, Intel Xeon).", "r²SCAN+rVV10 relaxation in our DFT code, with the learned potential PET-MAD choosing the steps, 10 runs (80 to 101 atoms): 62 to 547 s each on 16 vCPUs (AMD EPYC, Intel Xeon).", "r²SCAN+rVV10 single point in our DFT code, with a search for lower electronic states, 12 runs (80 to 101 atoms): 159 to 757 s each on 16 vCPUs (AMD EPYC, Intel Xeon, Intel Xeon 6975P-C).", "r²SCAN+rVV10 relaxation of a molecule in our DFT code, with the learned potential PET-MAD choosing the steps, 2 runs (12 to 21 atoms): 18 to 48 s each on 8 vCPUs (AMD EPYC).", "r²SCAN+rVV10 single point of a molecule in our DFT code, with a search for lower electronic states, 2 runs (12 to 21 atoms): 33 to 54 s each on 8 vCPUs (AMD EPYC).", "r²SCAN+rVV10 search for saddles and their ends in our DFT code, with the learned potential PET-MAD choosing the steps (101 atoms): 6,968 s on 16 vCPUs (Intel Xeon).", "search for the lowest product with the learned potential PET-MAD and D3(BJ) (101 atoms): 306 s on 16 vCPUs (AMD EPYC).", "rev-vdW-DF2 single point in our DFT code, with a search for lower electronic states, 2 runs (80 to 89 atoms): 116 to 167 s each on 16 vCPUs (AMD EPYC 9755, Intel Xeon).", "RPBE single point in our DFT code, with a search for lower electronic states, 2 runs (80 to 89 atoms): 105 to 132 s each on 16 vCPUs (AMD EPYC, AMD EPYC 9755).", "HSE06-D3(BJ) single point in our DFT code, with a search for lower electronic states (89 atoms): 23 s on one H100.", "ωB97M-V single point in our DFT code, with a search for lower electronic states, 2 runs (80 to 89 atoms): 57 to 64 s each on one H100.", "rev-vdW-DF2 single point of a molecule in our DFT code, with a search for lower electronic states, 2 runs (12 to 21 atoms): 42 to 50 s each on 8 vCPUs (AMD EPYC, Intel Xeon).", "RPBE single point of a molecule in our DFT code, with a search for lower electronic states, 2 runs (12 to 21 atoms): 18 to 30 s each on 8 vCPUs (AMD EPYC, Intel Xeon).", "HSE06-D3(BJ) single point of a molecule in our DFT code, with a search for lower electronic states (21 atoms): 9 s on one H200.", "ωB97M-V single point of a molecule in our DFT code, with a search for lower electronic states (21 atoms): 17 s on one H200.", "HSE06-D3(BJ) single point of a molecule in our DFT code, with a search for lower electronic states (12 atoms): 33 s on 8 vCPUs (AMD EPYC).", "ωB97M-V single point of a molecule in our DFT code, with a search for lower electronic states (12 atoms): 92 s on 8 vCPUs (AMD EPYC).", "HSE06-D3(BJ) single point in our DFT code, with a search for lower electronic states (80 atoms): 20 s on one H200.", "rev-vdW-DF2 single points on 3 structures in our DFT code, with a search for lower electronic states (101 atoms): 562 s on 16 vCPUs (Intel Xeon).", "RPBE single points on 3 structures in our DFT code, with a search for lower electronic states (101 atoms): 336 s on 16 vCPUs (Intel Xeon).", "HSE06-D3(BJ) single points on 3 structures in our DFT code, with a search for lower electronic states (101 atoms): 68 s on one H100.", "ωB97M-V single points on 3 structures in our DFT code, with a search for lower electronic states (101 atoms): 198 s on one H100.", "r²SCAN+rVV10 force constants by finite differences in our DFT code, 4 runs (80 to 101 atoms): 702 to 2,877 s each on 16 vCPUs (AMD EPYC, AMD EPYC 9755, Intel Xeon).", "r²SCAN+rVV10 force constants by finite differences in our DFT code, 2 runs (12 to 21 atoms): 54 to 207 s each on 8 vCPUs (AMD EPYC)."]}